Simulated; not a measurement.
{"formula": "Mn2NiGe", "space_group": "P4/mmm", "property": "relaxed structure and formation energy", "method": {"name": "r²SCAN", "program": "dft", "known_error": "On magnetic metals in our tests, it missed measured formation enthalpies by 0.08 eV per atom and volumes by 2% on average. Its competing phases and elements may have used any of our builds. Put on one zero, their energies agreed within 0.13 meV per atom in nine of ten, but about one magnetic run in fifty ended in another state."}, "notes": ["A learned potential took the relaxation's first steps, and DFT finished it. No distortion of lower symmetry was looked for, except any that an order of spins or orbitals brings, so the crystal may be unstable against one.", "The hull is built from a list of measured and predicted phases of these elements, in the same method. Most of those were relaxed by a learned potential and then loosely by DFT, which in a few left the potential's cell as it was.", "In our tests the cohesive energies of 22 transition metals missed by 0.4 eV per atom on average, and a compound carries its elements' errors in proportion.", "The states at the Fermi level are averaged over about 0.1 eV.", "The formation energy is relative to antiferromagnetic δ-Mn (lower in r²SCAN than its usual form), ferromagnetic fcc Ni and diamond Ge.", "Our list of phases has no other structure of this formula, so none was compared.", "r²SCAN can give a metal moments that are too large, or that the real one lacks, and can choose the wrong order.", "r²SCAN's large moments on Mn made several metals' volumes over 5% too large in our tests."], "caution": "Some of these results are doubtful; see the notes after them.", "values": {"formation_energy_eV_per_atom": -0.225, "energy_above_hull_meV_per_atom": 42, "cohesive_energy_eV_per_atom": 3.97, "band_gap_eV": 0.0, "states_at_fermi_level_per_eV_per_atom": 0.57, "unenhanced_sommerfeld_coefficient_mJ_per_K2_per_mol_of_atoms": 1.35, "density_g_per_cm3": 7.66, "volume_Å3_per_atom": 13.08, "magnetic_order": "antiferromagnetic", "kind_of_order_is_decided_in_this_method": true, "net_moment_μB_per_formula_unit": 0.0, "dimensions_of_bonding": 3, "is_polar": false, "nearest_neighbours_Å": {"Mn–Ge": 2.63, "Mn–Ni": 2.63}, "neighbours": {"Mn": "4 Ni at 2.63 Å, 4 Ge at 2.63 Å and 4 Mn at 2.67 Å [cuboctahedron]", "Ni": "8 Mn at 2.63 Å and 4 Ge at 2.67 Å [cuboctahedron]", "Ge": "8 Mn at 2.63 Å and 4 Ni at 2.67 Å [cuboctahedron]"}, "shortest_distances_of_other_pairs_Å": {"Ni–Ni": 3.68, "Ge–Ge": 3.68}, "lowest_mixture_of_other_formulas": [{"formula": "MnNiGe", "space_group": "P-62m", "share_of_atoms": 0.45, "formation_energy_eV_per_atom": -0.334, "structure_is_from": "our own calculations"}, {"formula": "Mn5Ge2", "space_group": "Ibam", "share_of_atoms": 0.35, "formation_energy_eV_per_atom": -0.169, "structure_is_from": "the Materials Project"}, {"formula": "MnNi", "space_group": "Pm-3m", "share_of_atoms": 0.2, "formation_energy_eV_per_atom": -0.292, "structure_is_from": "the Materials Project"}], "energy_above_that_mixture_meV_per_atom": 42}, "structure": {"cell": {"a": 3.773, "c": 3.675}, "sites": [["Mn", "2e", 0, 0.5, 0.5], ["Ni", "1a", 0, 0, 0], ["Ge", "1c", 0.5, 0.5, 0]], "relaxed_in": "r²SCAN", "before_relaxation": {"source": "a calculated one from the Alexandria database", "space_group": "P4/mmm", "cell": {"a": 3.662, "c": 3.689}, "sites": [["Mn", "2e", 0, 0.5, 0.5], ["Ni", "1a", 0, 0, 0], ["Ge", "1c", 0.5, 0.5, 0]]}}, "notes_on_the_results": {"notes": ["In its magnetic order, a distortion shifts atoms by up to 0.02 Å, which is averaged out in the structure that is given."]}, "run_times": {"relaxation_and_ground_state": ["The learned potential PET-OMat, first guess at the structure, which DFT may not use (4 atoms): 6 s on 4 vCPUs (Intel Xeon).", "r²SCAN single point, 16 runs (spin-polarised): from 7 s (4 atoms, 200 k-points) to 28 s (16 atoms, 192 k-points, light settings) on 4 vCPUs (AMD EPYC), summing to 3.7 min.", "r²SCAN single point (16 atoms, 448 k-points, spin-polarised): 22 s on 16 vCPUs (AMD EPYC).", "r²SCAN relaxation (4 atoms, 700 k-points, spin-polarised, 10 steps): 20 s on 4 vCPUs (AMD EPYC).", "r²SCAN relaxation, 4 runs (spin-polarised): from 11 s (8 atoms, 384 k-points, 5 steps) to 20 s (16 atoms, 180 k-points, 5 steps) on 16 vCPUs (AMD EPYC), summing to 59 s.", "r²SCAN single point with band energies (16 atoms, 448 k-points, bands at 128 k-points, spin-polarised): 35 s on 16 vCPUs (AMD EPYC).", "Together these used 48 vCPU-minutes."]}}